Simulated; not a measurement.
{"formula": "BaMo2O2(P2O7)2", "space_group": "P2_1/c", "property": "surface energy and band edges", "of": {"face": "(0 0 1)", "termination": "O (out of MoO2), with half a plane of O at 0.30 Å, half a plane of O2P2 at 0.72 Å, half a plane of O at 1.13 Å, MoO (out of MoO2) at 1.43 Å and OP at 2.18 Å beneath it as cut"}, "method": {"name": "r²SCAN+U (U = 2.7 eV on Mo) on a slab, with HSE06 for the band edges that are marked so", "program": "dft", "known_error": "Magnets with a gap are untested, and on ten faces of other crystals ionisation energies were on average 0.8 eV too low in r²SCAN and 0.4 eV off in HSE06, and up to 1.7 and 1.1 too low. No slab in those tests had a U."}, "notes": ["The slab was started in the crystal's magnetic order, and no other was tried at the face.", "The band edges are the crystal's own, and leave out the face's states in the gap.", "The moments are sizes, for each element's outermost atoms, however deep those lie. Each is within a sphere whose radius is about 0.4 of its atom's shortest bond, so a change in that bond at the face changes the value by that alone.", "The cut isn't flat, but goes round some atoms.", "The cut breaks 9.9 Ba–O (2.62 to 3.15 Å) and 5.0 Mo–O (2.03 to 2.18 Å) bonds per nm², for the two new faces together.", "The slab is bare and stoichiometric. A learned potential (PET-OMat) chose its cut and starting positions, from which r²SCAN+U relaxed it, with its middle held. A reconstruction may have been missed.", "The remaining notes are on the crystal's structure and ground state.", "A real form can lie above another if it is made at high pressure or temperature. DFT can also misrank two forms, as r²SCAN puts rutile above anatase, and hcp Co above bcc.", "The gap in r²SCAN+U may be too narrow, but a U on Mo or W can also open a gap in a crystal that is really a metal.", "r²SCAN+U can choose the wrong magnetic order, or give one to a crystal that really has none.", "A U can give moments to a compound with one d electron that really has none, as it does the metal SrVO₃, and VO₂, whose ions really pair."], "caution": "Some of these results are doubtful; see the notes after them.", "structure": {"cell": {"a": 6.482, "b": 12.419, "c": 9.184, "beta": 123.85}, "sites": [["Ba", "2a", 0, 0, 0], ["Mo", "4e", 0.4601, 0.1895, 0.6601], ["P", "4e", 0.1238, 0.6931, 0.9338], ["P", "4e", 0.3447, 0.5556, 0.2499], ["O", "4e", 0.1547, 0.211, 0.6627], ["O", "4e", 0.1802, 0.5297, 0.3086], ["O", "4e", 0.1824, 0.5863, 0.0459], ["O", "4e", 0.1884, 0.6719, 0.8001], ["O", "4e", 0.2753, 0.7165, 0.5594], ["O", "4e", 0.326, 0.1542, 0.4516], ["O", "4e", 0.4664, 0.1474, 0.1517], ["O", "4e", 0.4938, 0.5387, 0.7419]], "relaxed_in": "r²SCAN+U (U = 2.7 eV on Mo)", "starting_structure": "a measured one from the Crystallography Open Database", "slab": {"atoms": 138, "thickness_A": 22.9, "surface_cell": {"a": 6.48, "b": 12.42, "gamma": 90.0}}}, "values": {"surface_energy_J_per_m2": 1.08, "ionisation_energy_eV": 7.92, "electron_affinity_eV": 5.11, "ionisation_energy_hse06_eV": 8.11, "electron_affinity_hse06_eV": 4.81, "gap_at_face_eV": 1.46, "filled_surface_states_above_valence_top_eV": 0.88, "empty_surface_states_below_conduction_bottom_eV": 0.46, "tensile_surface_stress_averaged_over_directions_N_per_m": 0.7, "outer_atoms_move_out_from_slab_middle_A": {"O": 0.23}, "moment_within_spheres_of_topmost_atoms_μB": {"Mo": 0.37}, "their_moment_within_spheres_in_the_crystal_μB": {"Mo": 0.43}}, "ground_state": {"method": "r²SCAN+U", "program": "dft", "energy_above_hull_meV_per_atom": 6, "magnetic_order": "antiferromagnetic", "kind_of_order_is_decided_in_this_method": false}, "notes_on_the_results": {"notes": ["Those differ slightly, which adds to the error of any difference between the runs, and can by itself fail a check.", "In HSE06 the crystal and the slab may have their open shells in different states, so its band edges are less sure.", "In the slab's middle, the orbitals that have a U started from the crystal's own filling. Near its faces they went on from a thinner slab's, which had started from that too. The free atoms were slightly shaken. Some or all of the outer Mo ions ended in another filling than the crystal's. The outer ions' other fillings weren't searched, and one may lie lower.", "Another cut of this face, which the learned potential puts about as low or lower, wasn't calculated to the end or failed a check.", "The remaining notes are on the crystal's structure and ground state.", "The crystal lies 6 meV per atom above another structure of this formula, one from the Materials Project in space group P2_1/c too but with its atoms arranged differently.", "The magnetic order is undecided, since the lowest states are too close to rank with confidence.", "The gap depends on the order: in r²SCAN+U and on the same k-points, another state, with a net moment of 1.0 μB per formula unit, has a gap that is 0.06 eV narrower."]}, "run_times": {"this_property": ["The learned potential PET-OMat, first guess at the structure, which DFT may not use (46 atoms): 22 s on 4 vCPUs (AMD EPYC).", "The learned potential PET-OMat, screening and relaxations of candidate slabs, 4 runs: from 5.0 min (at most 96 atoms, 1 face) to 17 min (at most 96 atoms, 6 faces) on 16 vCPUs (AMD EPYC), summing to 44 min.", "r²SCAN+U relaxation in a fixed cell, 9 runs (spin-polarised): from 73 s (46 atoms, 24 k-points, 7 steps) to 12 min (230 atoms, 4 k-points, cell with vacuum, 8 steps) on 16 vCPUs (AMD EPYC), summing to 45 min.", "r²SCAN+U single point, 16 runs (spin-polarised): from 24 s (46 atoms, 4 k-points, cell with vacuum) to 19 min (92 atoms, 63 k-points, cell with vacuum) on 16 vCPUs (AMD EPYC), summing to 55 min.", "r²SCAN+U single point (138 atoms, 45 k-points, spin-polarised, cell with vacuum): 25 min on 32 vCPUs (AMD EPYC).", "r²SCAN+U single point with band energies, 4 runs (spin-polarised): from 22 s (46 atoms, 12 k-points, bands at 1 k-point) to 19 min (230 atoms, 4 k-points, bands at 14 k-points, cell with vacuum) on 16 vCPUs (AMD EPYC), summing to 31 min.", "HSE06 single point with band energies, 2 runs (46 atoms, 12 k-points, bands at 4 k-points, spin-polarised): 92 s to 1.9 min each on 32 vCPUs (AMD EPYC).", "PBEsol+U single point, 2 runs (46 atoms, 6 k-points, spin-polarised): 33 to 45 s each on 4 vCPUs (AMD EPYC).", "PBEsol+U search for the lowest filling of the orbitals (46 atoms, 6 k-points, spin-polarised, light settings): 88 s on 4 vCPUs (AMD EPYC).", "HSE06 single point, 2 runs (2 k-points, spin-polarised, cell with vacuum): 28 min (92 atoms) and 2.1 h (138 atoms) on 32 vCPUs.", "HSE06 single point (46 atoms, 4 k-points, spin-polarised, cell with vacuum): 23 min on 16 vCPUs (AMD EPYC).", "r²SCAN+U single point (138 atoms, 8 k-points, spin-polarised, cell with vacuum): 18 min on 32 vCPUs (AMD EPYC).", "Together these used 159 vCPU-hours.", "These runs were for 5 cuts of its faces together."]}}